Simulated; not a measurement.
{"formula": "SrMg5Sb4", "space_group": "P-3m1", "property": "Raman spectrum", "method": {"name": "harmonic modes at Γ, from force constants by displacements in r²SCAN+rVV10, and Born charges and Raman tensors by perturbation theory in r²SCAN, with Placzek's formula for a powder's areas at 532 nm and 300 K, off resonance", "program": "The DFT code, with our own scripts for the modes, their symmetries and their areas", "known_error": "In our tests on 40 insulators, half of 110 measured Raman lines were met within 1.4%, and nine in ten within 7%; the line of largest area was the one that is measured strongest in 8 of 10 crystals (whose spectra we took from memory), and no efficiency was set against a measured one."}, "notes": ["Strongest means of largest area. Widths aren't calculated, and a narrow line may stand taller.", "Only a few kinds of bond are examined in naming a mode's motion, so it may also stretch others.", "The values leave out spin–orbit coupling.", "The remaining notes are on the crystal's structure and ground state.", "Without spin–orbit coupling, a narrow gap in r²SCAN+rVV10 of a compound of Sb, Te, Hg or Tl can be too wide as well as too narrow.", "With spin–orbit coupling a gap in r²SCAN+rVV10 is usually too narrow, so it needn't be nearer the real one than the gap without."], "caution": "Some of these results are doubtful; see the notes after them.", "values": {"lines_allowed_by_symmetry": 8, "strongest_line_cm-1": 123, "strongest_line_percent_of_area": 46, "strongest_line_efficiency_1e-9_per_cm_per_sr": 2000, "total_efficiency_1e-9_per_cm_per_sr": 4300, "lines": [{"frequency_cm-1": 46, "symmetry": "Eg", "area_percent_of_strongest": null, "kinetic_energy_and_motion": "Sb 85%, Mg 15%"}, {"frequency_cm-1": 78, "symmetry": "Eg", "area_percent_of_strongest": 90, "kinetic_energy_and_motion": "Sb 90%"}, {"frequency_cm-1": 80, "symmetry": "A1g", "area_percent_of_strongest": 2, "kinetic_energy_and_motion": "Sb 86%"}, {"frequency_cm-1": 123, "symmetry": "A1g", "area_percent_of_strongest": 100, "kinetic_energy_and_motion": "Sb 98%"}, {"frequency_cm-1": 221, "symmetry": "A1g", "area_percent_of_strongest": 13, "kinetic_energy_and_motion": "Mg 98%; stretches Mg–Sb"}, {"frequency_cm-1": 224, "symmetry": "Eg", "area_percent_of_strongest": 5, "kinetic_energy_and_motion": "Mg 86%; stretches Mg–Sb"}, {"frequency_cm-1": 246, "symmetry": "Eg", "area_percent_of_strongest": "<1", "kinetic_energy_and_motion": "Mg 89%; stretches Mg–Sb"}, {"frequency_cm-1": 257, "symmetry": "A1g", "area_percent_of_strongest": 9, "kinetic_energy_and_motion": "Mg 86%; stretches Mg–Sb"}], "optical_modes_by_where_symmetry_allows_them": {"Raman": "4A1g + 4Eg", "infrared": "5A2u + 5Eu"}, "mean_electronic_permittivity": 9.72}, "structure": {"cell": {"a": 4.63, "c": 15.051}, "sites": [["Sr", "1a", 0, 0, 0], ["Mg", "1b", 0, 0, 0.5], ["Mg", "2d", "1/3", "2/3", 0.1972], ["Mg", "2d", "1/3", "2/3", 0.6722], ["Sb", "2d", "1/3", "2/3", 0.3914], ["Sb", "2d", "1/3", "2/3", 0.8648]], "relaxed_in": "r²SCAN+rVV10", "starting_structure": "a calculated one, made by putting other elements into a structure from the Materials Project or the Crystallography Open Database and relaxing it with the learned potential PET-OMat"}, "ground_state": {"method": "r²SCAN+rVV10", "program": "dft", "energy_above_hull_meV_per_atom": 8, "magnetic_order": "none"}, "notes_on_the_results": {"notes": ["Its lines under 50 cm⁻¹ aren't counted among the strongest, in the shares or in the efficiencies. They lie close to the laser's own line, and their areas go nearly as the inverse square of an unsure frequency. As calculated, and in percent of the strongest line above 50 cm⁻¹, the area is 41 at 46 cm⁻¹.", "The line at 78 cm⁻¹ is 90% as strong as the strongest, so a small error could make them change places.", "In the vibration at 123 cm⁻¹, with the largest move of an atom taken as 0.1 Å, the first-order changes of length include −0.05 to +0.08 Å for Mg–Sb (2.83 to 3.13 Å long, and changing most at 2.92) and −0.05 Å for Sr–Sb (3.36 Å long).", "For the three strongest lines above 50 cm⁻¹, the sites with at least 15% of the kinetic energy are: Sb1 (54%) and Sb2 (44%) in the A1g line at 123 cm⁻¹; Sb2 (61%) and Sb1 (29%) in the Eg line at 78 cm⁻¹; Mg3 (56%) and Mg2 (42%) in the A1g line at 221 cm⁻¹. An element's sites are numbered in the structure's order.", "With a least direct gap of only 1.71 eV in r²SCAN+rVV10, the Raman strengths are rough, and in our test a gap of 1.2 eV gave ZnO the wrong strongest line. They grow fast as a gap narrows, so any error in the gap shows in them, and a laser of 2.33 eV that is near the real gap, or above it, gives other strengths, by resonance.", "A separate calculation of its harmonic spectrum, by frozen waves, found no imaginary mode at its own wavevectors."]}, "run_times": {"this_property": ["r²SCAN+rVV10 finite-difference Γ-point phonons with their ground state (10 atoms, 72 k-points): 2.0 min on 4 vCPUs (Intel Xeon 6975P-C).", "r²SCAN DFPT permittivity and Born charges with their ground state (10 atoms, 72 k-points, 400-point k-mesh for the density and further k-points of its own for the field's response): 54 s on 16 vCPUs (AMD EPYC).", "r²SCAN DFPT Raman tensors and χ⁽²⁾ with their ground state (10 atoms, 50 k-points, 576-point k-mesh for the density and further k-points of its own for the field's response): 12 min on 16 vCPUs (Intel Xeon).", "Together these used 3.5 vCPU-hours."]}}